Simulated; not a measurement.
{"material": "amorphous Hf₀.₇Y₀.₃O₁.₈₅ on 4H-SiC", "family": "amorphous insulators on GaN and silicon carbide", "design": {"channel": "4H-SiC", "host": "Hf", "guest": "Y", "share": 0.3, "nitrogen": 0}, "what": "one periodic stack of amorphous Hf₀.₇Y₀.₃O₁.₈₅ and 4H-SiC(0001), with two interfaces", "formula": "Hf23Y10C120H24O73Si120", "method": "Quenched from the melt with the learned potential PET-MAD, and partly relaxed in r²SCAN with the channel's inner planes held. The barriers use this stack's line-up, HSE06 edges for the channel, and dielectric-dependent PBE0 edges for the vibrating glass. The channel is two mirrored halves, whose backs are capped with hydrogen and face each other across a gap.", "check_against_measurements": {"summary": "Barriers for holes were compared with 18 photoemission values from three groups, mostly of simple oxides on GaN. A change of insulator within one group's values was 0.63 eV off, against 1.03 eV for predicting no change, but among the metal oxides alone it was hardly better than predicting no change. Barriers for electrons failed the same check (1.6 eV off, no better than no change), and oxynitrides, the interface's own dipole and the other properties are unchecked.", "properties": {"barrier for holes": {"bar": "missed, with an error in a change of 0.63 eV, where 0.5 was allowed and predicting no change gives 1.03", "least_change_taken_as_resolved": "0.65 eV"}}, "failed": {"barrier for electrons": "an error in a change of 1.63 eV, against a bar of 0.50 and 1.60 for predicting no change"}}, "known_limit": "Against 12 measured cases on GaN and SiC, ten of this method's conduction edges were within about 0.8 eV, as often high as low. MgO's was about 3 eV too low, and that of an oxide of Al and Ti 1.5 eV too high. So a change in the barrier for electrons between insulators was no better than predicting none.", "caveats": ["By our own rule, a cell is partly crystallised if its cations' strongest Bragg peak is over half a perfect crystal's. Glassy ones have 0.15 to 0.4 of it, and some lie between.", "The hybrid's gaps of these glasses can miss those of real films by about 2 eV either way. Silica's is 9.9 eV against a measured 8.9 (Afanas'ev and Stesmans, 2000), and MgO's barriers on GaN are 2.3 eV for holes and 0.1 for electrons, against a measured 1.2 and 2.8 (Supardan and colleagues, 2019)."], "against_photoemission": "This very pair wasn't compared. In the check's HfO₂ on 4H-SiC, the insulator's conduction edge over the channel's valence edge is 0.23 eV above one group's measured value, and the barrier for holes is 0.57 eV above one group's measured value. This design may miss by another amount.", "quench_ps": 13.8, "partly_crystallised": false, "strongest_bragg_peak_of_the_cations": 0.362, "barriers_ev": {"electrons": 0.93, "holes": 2.12}, "r2scan_gap_at_one_k_point_ev": 2.862, "largest_force_left_ev_angstrom": 0.078, "structure_from_learned_potential": {"lattice_angstrom": [[9.228, 5.328, 0.0], [-9.228, 5.328, 0.0], [0.0, 0.0, 44.257]], "sites_fractional": [["Si", 0.9992, 0.505, 0.62], ["Si", 0.1648, 0.8359, 0.6206], ["Si", 0.0057, 0.0051, 0.62], ["Si", 0.1705, 0.343, 0.6185], ["Si", 0.335, 0.6738, 0.617], ["Si", 0.3413, 0.1781, 0.6189], ["Si", 0.5013, 0.509, 0.6187], ["Si", 0.6682, 0.8376, 0.6198], ["Si", 0.5014, 0.0013, 0.6205], ["Si", 0.6684, 0.3361, 0.6195], ["Si", 0.8302, 0.6694, 0.6202], ["Si", 0.8397, 0.1689, 0.6214], ["C", 0.1651, 0.6701, 0.6053], ["C", 0.3345, 0.0038, 0.6065], ["C", 0.1709, 0.1741, 0.6056], ["C", 0.3342, 0.5062, 0.6041], ["C", 0.5024, 0.8384, 0.6045], ["C", 0.5056, 0.3416, 0.6046], ["C", 0.668, 0.6726, 0.6048], ["C", 0.8373, 0.0036, 0.6061], ["C", 0.67, 0.168, 0.6068], ["C", 0.834, 0.5032, 0.6057], ["C", 0.0002, 0.8361, 0.6058], ["C", 0.0005, 0.3381, 0.6058], ["Si", 0.1657, 0.6671, 0.5624], ["Si", 0.3334, 0.0004, 0.563], ["Si", 0.1673, 0.1679, 0.5625], ["Si", 0.3334, 0.5008, 0.5618], ["Si", 0.5006, 0.8344, 0.5621], ["Si", 0.5012, 0.3348, 0.5622], ["Si", 0.6671, 0.6678, 0.5624], ["Si", 0.8339, 0.0005, 0.5629], ["Si", 0.6673, 0.1665, 0.5631], ["Si", 0.8334, 0.5005, 0.5627], ["Si", 0.9998, 0.8338, 0.5628], ["Si", 0.9996, 0.334, 0.5626], ["C", 0.1667, 0.5, 0.5482], ["C", 0.3333, 0.8333, 0.5482], ["C", 0.1667, 1.0, 0.5482], ["C", 0.3333, 0.3333, 0.5482], ["C", 0.5, 0.6667, 0.5482], ["C", 0.5, 0.1667, 0.5482], ["C", 0.6667, 0.5, 0.5482], ["C", 0.8333, 0.8333, 0.5482], ["C", 0.6667, 1.0, 0.5482], ["C", 0.8333, 0.3333, 0.5482], ["C", 0.0, 0.6667, 0.5482], ["C", 0.0, 0.1667, 0.5482], ["Si", 0.1667, 0.5, 0.5054], ["Si", 0.3333, 0.8333, 0.5054], ["Si", 0.1667, 1.0, 0.5054], ["Si", 0.3333, 0.3333, 0.5054], ["Si", 0.5, 0.6667, 0.5054], ["Si", 0.5, 0.1667, 0.5054], ["Si", 0.6667, 0.5, 0.5054], ["Si", 0.8333, 0.8333, 0.5054], ["Si", 0.6667, 1.0, 0.5054], ["Si", 0.8333, 0.3333, 0.5054], ["Si", 0.0, 0.6667, 0.5054], ["Si", 0.0, 0.1667, 0.5054], ["C", 0.1667, 0.6667, 0.4912], ["C", 0.3333, 0.0, 0.4912], ["C", 0.1667, 0.1667, 0.4912], ["C", 0.3333, 0.5, 0.4912], ["C", 0.5, 0.8333, 0.4912], ["C", 0.5, 0.3333, 0.4912], ["C", 0.6667, 0.6667, 0.4912], ["C", 0.8333, 0.0, 0.4912], ["C", 0.6667, 0.1667, 0.4912], ["C", 0.8333, 0.5, 0.4912], ["C", 0.0, 0.8333, 0.4912], ["C", 0.0, 0.3333, 0.4912], ["Si", 0.1667, 0.6667, 0.4485], ["Si", 0.3333, 0.0, 0.4485], ["Si", 0.1667, 0.1667, 0.4485], ["Si", 0.3333, 0.5, 0.4485], ["Si", 0.5, 0.8333, 0.4485], ["Si", 0.5, 0.3333, 0.4485], ["Si", 0.6667, 0.6667, 0.4485], ["Si", 0.8333, 0.0, 0.4485], ["Si", 0.6667, 0.1667, 0.4485], ["Si", 0.8333, 0.5, 0.4485], ["Si", 0.0, 0.8333, 0.4485], ["Si", 0.0, 0.3333, 0.4485], ["C", 1.0, 0.5, 0.4344], ["C", 0.1667, 0.8333, 0.4344], ["C", 0.0, 0.0, 0.4344], ["C", 0.1667, 0.3333, 0.4344], ["C", 0.3333, 0.6667, 0.4344], ["C", 0.3333, 0.1667, 0.4344], ["C", 0.5, 0.5, 0.4344], ["C", 0.6667, 0.8333, 0.4344], ["C", 0.5, 1.0, 0.4344], ["C", 0.6667, 0.3333, 0.4344], ["C", 0.8333, 0.6667, 0.4344], ["C", 0.8333, 0.1667, 0.4344], ["Si", 1.0, 0.5, 0.3916], ["Si", 0.1667, 0.8333, 0.3916], ["Si", 0.0, 0.0, 0.3916], ["Si", 0.1667, 0.3333, 0.3916], ["Si", 0.3333, 0.6667, 0.3916], ["Si", 0.3333, 0.1667, 0.3916], ["Si", 0.5, 0.5, 0.3916], ["Si", 0.6667, 0.8333, 0.3916], ["Si", 0.5, 1.0, 0.3916], ["Si", 0.6667, 0.3333, 0.3916], ["Si", 0.8333, 0.6667, 0.3916], ["Si", 0.8333, 0.1667, 0.3916], ["C", 0.1667, 0.6667, 0.3774], ["C", 0.3333, 0.0, 0.3774], ["C", 0.1667, 0.1667, 0.3774], ["C", 0.3333, 0.5, 0.3774], ["C", 0.5, 0.8333, 0.3774], ["C", 0.5, 0.3333, 0.3774], ["C", 0.6667, 0.6667, 0.3774], ["C", 0.8333, 0.0, 0.3774], ["C", 0.6667, 0.1667, 0.3774], ["C", 0.8333, 0.5, 0.3774], ["C", 0.0, 0.8333, 0.3774], ["C", 0.0, 0.3333, 0.3774], ["H", 0.1667, 0.6667, 0.3532], ["H", 0.3333, 0.0, 0.3532], ["H", 0.1667, 0.1667, 0.3532], ["H", 0.3333, 0.5, 0.3532], ["H", 0.5, 0.8333, 0.3532], ["H", 0.5, 0.3333, 0.3532], ["H", 0.6667, 0.6667, 0.3532], ["H", 0.8333, 0.0, 0.3532], ["H", 0.6667, 0.1667, 0.3532], ["H", 0.8333, 0.5, 0.3532], ["H", 0.0, 0.8333, 0.3532], ["H", 0.0, 0.3333, 0.3532], ["Si", 0.9942, 0.4972, 0.9985], ["Si", 0.1623, 0.8281, 0.9987], ["Si", 0.0036, 0.9998, 0.0008], ["Si", 0.1642, 0.3328, 0.9999], ["Si", 0.3293, 0.6636, 0.9995], ["Si", 0.3318, 0.1639, 0.0019], ["Si", 0.4961, 0.4975, 0.0009], ["Si", 0.6634, 0.8332, 0.9996], ["Si", 0.4886, 0.9897, 0.0006], ["Si", 0.662, 0.3346, 0.0003], ["Si", 0.8311, 0.6695, 0.0003], ["Si", 0.8342, 0.1655, 0.0006], ["C", 0.1626, 0.6629, 0.0133], ["C", 0.3269, 0.9942, 0.0148], ["C", 0.1662, 0.1683, 0.0147], ["C", 0.3302, 0.4988, 0.0141], ["C", 0.4956, 0.8289, 0.0144], ["C", 0.4975, 0.3323, 0.0152], ["C", 0.6635, 0.6659, 0.014], ["C", 0.8337, 0.9989, 0.014], ["C", 0.6619, 0.1632, 0.0124], ["C", 0.8303, 0.5001, 0.0137], ["C", 0.9998, 0.8319, 0.0145], ["C", 0.9981, 0.3336, 0.0139], ["Si", 0.1658, 0.6661, 0.0564], ["Si", 0.3317, 0.9983, 0.0571], ["Si", 0.1665, 0.1672, 0.0572], ["Si", 0.3327, 0.5, 0.0569], ["Si", 0.499, 0.8323, 0.0569], ["Si", 0.4999, 0.3335, 0.0574], ["Si", 0.6663, 0.6667, 0.0568], ["Si", 0.8335, 0.9998, 0.0568], ["Si", 0.6657, 0.166, 0.0564], ["Si", 0.8331, 0.5002, 0.0566], ["Si", 0.0004, 0.833, 0.0569], ["Si", 1.0, 0.3338, 0.0568], ["C", 0.1667, 0.5, 0.071], ["C", 0.3333, 0.8333, 0.071], ["C", 0.1667, 1.0, 0.071], ["C", 0.3333, 0.3333, 0.071], ["C", 0.5, 0.6667, 0.071], ["C", 0.5, 0.1667, 0.071], ["C", 0.6667, 0.5, 0.071], ["C", 0.8333, 0.8333, 0.071], ["C", 0.6667, 1.0, 0.071], ["C", 0.8333, 0.3333, 0.071], ["C", 0.0, 0.6667, 0.071], ["C", 0.0, 0.1667, 0.071], ["Si", 0.1667, 0.5, 0.1138], ["Si", 0.3333, 0.8333, 0.1138], ["Si", 0.1667, 1.0, 0.1138], ["Si", 0.3333, 0.3333, 0.1138], ["Si", 0.5, 0.6667, 0.1138], ["Si", 0.5, 0.1667, 0.1138], ["Si", 0.6667, 0.5, 0.1138], ["Si", 0.8333, 0.8333, 0.1138], ["Si", 0.6667, 1.0, 0.1138], ["Si", 0.8333, 0.3333, 0.1138], ["Si", 0.0, 0.6667, 0.1138], ["Si", 0.0, 0.1667, 0.1138], ["C", 0.1667, 0.6667, 0.128], ["C", 0.3333, 0.0, 0.128], ["C", 0.1667, 0.1667, 0.128], ["C", 0.3333, 0.5, 0.128], ["C", 0.5, 0.8333, 0.128], ["C", 0.5, 0.3333, 0.128], ["C", 0.6667, 0.6667, 0.128], ["C", 0.8333, 0.0, 0.128], ["C", 0.6667, 0.1667, 0.128], ["C", 0.8333, 0.5, 0.128], ["C", 0.0, 0.8333, 0.128], ["C", 0.0, 0.3333, 0.128], ["Si", 0.1667, 0.6667, 0.1707], ["Si", 0.3333, 0.0, 0.1707], ["Si", 0.1667, 0.1667, 0.1707], ["Si", 0.3333, 0.5, 0.1707], ["Si", 0.5, 0.8333, 0.1707], ["Si", 0.5, 0.3333, 0.1707], ["Si", 0.6667, 0.6667, 0.1707], ["Si", 0.8333, 0.0, 0.1707], ["Si", 0.6667, 0.1667, 0.1707], ["Si", 0.8333, 0.5, 0.1707], ["Si", 0.0, 0.8333, 0.1707], ["Si", 0.0, 0.3333, 0.1707], ["C", 1.0, 0.5, 0.1848], ["C", 0.1667, 0.8333, 0.1848], ["C", 0.0, 0.0, 0.1848], ["C", 0.1667, 0.3333, 0.1848], ["C", 0.3333, 0.6667, 0.1848], ["C", 0.3333, 0.1667, 0.1848], ["C", 0.5, 0.5, 0.1848], ["C", 0.6667, 0.8333, 0.1848], ["C", 0.5, 1.0, 0.1848], ["C", 0.6667, 0.3333, 0.1848], ["C", 0.8333, 0.6667, 0.1848], ["C", 0.8333, 0.1667, 0.1848], ["Si", 1.0, 0.5, 0.2276], ["Si", 0.1667, 0.8333, 0.2276], ["Si", 0.0, 0.0, 0.2276], ["Si", 0.1667, 0.3333, 0.2276], ["Si", 0.3333, 0.6667, 0.2276], ["Si", 0.3333, 0.1667, 0.2276], ["Si", 0.5, 0.5, 0.2276], ["Si", 0.6667, 0.8333, 0.2276], ["Si", 0.5, 1.0, 0.2276], ["Si", 0.6667, 0.3333, 0.2276], ["Si", 0.8333, 0.6667, 0.2276], ["Si", 0.8333, 0.1667, 0.2276], ["C", 0.1667, 0.6667, 0.2418], ["C", 0.3333, 0.0, 0.2418], ["C", 0.1667, 0.1667, 0.2418], ["C", 0.3333, 0.5, 0.2418], ["C", 0.5, 0.8333, 0.2418], ["C", 0.5, 0.3333, 0.2418], ["C", 0.6667, 0.6667, 0.2418], ["C", 0.8333, 0.0, 0.2418], ["C", 0.6667, 0.1667, 0.2418], ["C", 0.8333, 0.5, 0.2418], ["C", 0.0, 0.8333, 0.2418], ["C", 0.0, 0.3333, 0.2418], ["H", 0.1667, 0.6667, 0.266], ["H", 0.3333, 0.0, 0.266], ["H", 0.1667, 0.1667, 0.266], ["H", 0.3333, 0.5, 0.266], ["H", 0.5, 0.8333, 0.266], ["H", 0.5, 0.3333, 0.266], ["H", 0.6667, 0.6667, 0.266], ["H", 0.8333, 0.0, 0.266], ["H", 0.6667, 0.1667, 0.266], ["H", 0.8333, 0.5, 0.266], ["H", 0.0, 0.8333, 0.266], ["H", 0.0, 0.3333, 0.266], ["O", 0.527, 0.5578, 0.9087], ["O", 0.2701, 0.9889, 0.9076], ["Hf", 0.4285, 0.0999, 0.8758], ["Hf", 0.7201, 0.561, 0.751], ["O", 0.9836, 0.3569, 0.8495], ["Hf", 0.5691, 0.412, 0.9278], ["O", 0.333, 0.1552, 0.9656], ["O", 0.9622, 0.8054, 0.9069], ["O", 0.1134, 0.6203, 0.7193], ["O", 0.1947, 0.7195, 0.8337], ["O", 0.0843, 0.799, 0.775], ["O", 0.3208, 0.6968, 0.7685], ["O", 0.623, 0.6774, 0.7797], ["O", 0.8617, 0.1755, 0.6589], ["Y", 0.8074, 0.3063, 0.6903], ["O", 0.9812, 0.4959, 0.9613], ["O", 0.6556, 0.8413, 0.6565], ["O", 0.9346, 0.2241, 0.7705], ["O", 0.6182, 0.8384, 0.7244], ["O", 0.8227, 0.0547, 0.8286], ["Y", 0.0998, 0.4426, 0.7558], ["Hf", 0.1973, 0.0995, 0.9311], ["O", 0.7756, 0.5339, 0.9102], ["Hf", 0.7737, 0.0261, 0.7471], ["Hf", 0.9913, 0.2605, 0.9271], ["O", 0.6911, 0.2498, 0.8022], ["O", 0.0178, 0.1023, 0.9136], ["O", 0.3001, 0.4386, 0.7611], ["Hf", 0.8315, 0.6868, 0.8714], ["O", 0.6252, 0.9851, 0.779], ["Hf", 0.9707, 0.6479, 0.933], ["O", 0.5087, 0.9734, 0.9048], ["O", 0.3324, 0.6812, 0.6546], ["O", 0.3327, 0.3039, 0.9188], ["O", 0.6698, 0.3327, 0.6569], ["Hf", 0.0283, 0.9404, 0.7507], ["Hf", 0.3442, 0.2824, 0.747], ["O", 0.5279, 0.3278, 0.7735], ["O", 0.5685, 0.8007, 0.8355], ["O", 0.707, 0.1594, 0.729], ["Y", 0.5322, 0.3924, 0.6851], ["O", 0.7232, 0.8246, 0.8852], ["Hf", 0.503, 0.6463, 0.8693], ["Hf", 0.4689, 0.6458, 0.7488], ["O", 0.0322, 0.3451, 0.7076], ["O", 0.8984, 0.7994, 0.8312], ["Hf", 0.7554, 0.844, 0.8117], ["O", 0.9488, 0.0436, 0.721], ["Hf", 0.5644, 0.1532, 0.7615], ["Y", 0.5996, 0.3862, 0.8204], ["O", 0.9248, 0.5813, 0.854], ["O", 0.8077, 0.1808, 0.9043], ["Y", 0.3248, 0.0233, 0.6854], ["Hf", 0.3317, 0.8216, 0.9276], ["Hf", 0.3356, 0.5058, 0.9315], ["O", 0.6656, 0.8417, 0.9633], ["Y", 0.6919, 0.0085, 0.8695], ["O", 0.4936, 0.5167, 0.6549], ["Hf", 0.5041, 0.8219, 0.6851], ["O", 0.1903, 0.1183, 0.7675], ["O", 0.8399, 0.6859, 0.9633], ["O", 0.4662, 0.9676, 0.9638], ["O", 0.3071, 0.543, 0.853], ["O", 0.8424, 0.173, 0.9633], ["O", 0.7943, 0.5575, 0.7922], ["O", 0.8686, 0.9395, 0.7756], ["O", 0.495, 0.9875, 0.6582], ["O", 0.5299, 0.505, 0.7289], ["O", 0.005, 0.4829, 0.7952], ["Hf", 0.998, 0.6583, 0.8106], ["O", 0.7686, 0.4683, 0.7155], ["O", 0.51, 0.0193, 0.8466], ["O", 0.2469, 0.2441, 0.7059], ["O", 0.3659, 0.6216, 0.7073], ["O", 0.4858, 0.489, 0.9639], ["O", 0.0222, 0.0021, 0.9641], ["O", 0.1462, 0.434, 0.9069], ["O", 0.157, 0.8111, 0.9609], ["O", 0.4627, 0.1958, 0.7228], ["O", 0.8631, 0.7423, 0.7324], ["O", 0.3987, 0.8982, 0.7129], ["O", 0.4263, 0.2361, 0.8481], ["Hf", 0.1797, 0.5281, 0.6837], ["Y", 0.4149, 0.8554, 0.8111], ["O", 0.8219, 0.662, 0.6566], ["O", 0.1583, 0.8317, 0.6579], ["O", 0.5618, 0.2475, 0.9053], ["O", 0.1697, 0.3602, 0.6563], ["Hf", 0.2471, 0.8135, 0.7449], ["Hf", 0.055, 0.1751, 0.686], ["Hf", 0.8786, 0.2586, 0.8113], ["O", 0.379, 0.9837, 0.7739], ["O", 0.1452, 0.9024, 0.7181], ["O", 0.1364, 0.6764, 0.9057], ["O", 0.1626, 0.3382, 0.9623], ["Hf", 0.1305, 0.5471, 0.8654], ["O", 0.6507, 0.3372, 0.9631], ["O", 0.0243, 0.0209, 0.6569], ["O", 0.3636, 0.1979, 0.6554], ["Y", 0.966, 0.6972, 0.692], ["Y", 0.8287, 0.8746, 0.9314], ["Y", 0.6423, 0.1448, 0.9377], ["O", 0.0023, 0.5113, 0.6589], ["O", 0.3258, 0.6589, 0.9618], ["O", 0.6308, 0.572, 0.8511], ["O", 0.395, 0.6925, 0.9057]]}, "structure_after_r2scan": {"lattice_angstrom": [[9.228, 5.328, 0.0], [-9.228, 5.328, 0.0], [0.0, 0.0, 44.257]], "sites_fractional": [["Si", 0.0007, 0.5034, 0.62], ["Si", 0.1655, 0.8346, 0.6202], ["Si", 0.0057, 0.0034, 0.6196], ["Si", 0.1705, 0.3404, 0.6183], ["Si", 0.3354, 0.6714, 0.6169], ["Si", 0.3419, 0.177, 0.6189], ["Si", 0.5016, 0.5073, 0.6184], ["Si", 0.669, 0.8356, 0.6191], ["Si", 0.5024, 0.9993, 0.6199], ["Si", 0.6698, 0.334, 0.6192], ["Si", 0.8307, 0.6669, 0.6202], ["Si", 0.8399, 0.1672, 0.621], ["C", 0.1664, 0.669, 0.6052], ["C", 0.3353, 0.0029, 0.6064], ["C", 0.1714, 0.1724, 0.6054], ["C", 0.3342, 0.5042, 0.604], ["C", 0.5024, 0.836, 0.6043], ["C", 0.5064, 0.3401, 0.6045], ["C", 0.6689, 0.6707, 0.6046], ["C", 0.8377, 0.0022, 0.6058], ["C", 0.6705, 0.1664, 0.6065], ["C", 0.8352, 0.5017, 0.6056], ["C", 0.0002, 0.8344, 0.6058], ["C", 0.0011, 0.3366, 0.6056], ["Si", 0.1659, 0.6668, 0.5624], ["Si", 0.3335, 0.0002, 0.563], ["Si", 0.1675, 0.1677, 0.5625], ["Si", 0.3333, 0.5004, 0.5618], ["Si", 0.5005, 0.8339, 0.562], ["Si", 0.5015, 0.3347, 0.5623], ["Si", 0.6673, 0.6675, 0.5623], ["Si", 0.834, 0.0003, 0.5628], ["Si", 0.6674, 0.1662, 0.563], ["Si", 0.8337, 0.5002, 0.5627], ["Si", 0.9997, 0.8334, 0.5628], ["Si", 0.9996, 0.3338, 0.5626], ["C", 0.1667, 0.5, 0.5482], ["C", 0.3333, 0.8333, 0.5482], ["C", 0.1667, 1.0, 0.5482], ["C", 0.3333, 0.3333, 0.5482], ["C", 0.5, 0.6667, 0.5482], ["C", 0.5, 0.1667, 0.5482], ["C", 0.6667, 0.5, 0.5482], ["C", 0.8333, 0.8333, 0.5482], ["C", 0.6667, 1.0, 0.5482], ["C", 0.8333, 0.3333, 0.5482], ["C", 0.0, 0.6667, 0.5482], ["C", 0.0, 0.1667, 0.5482], ["Si", 0.1667, 0.5, 0.5054], ["Si", 0.3333, 0.8333, 0.5054], ["Si", 0.1667, 1.0, 0.5054], ["Si", 0.3333, 0.3333, 0.5054], ["Si", 0.5, 0.6667, 0.5054], ["Si", 0.5, 0.1667, 0.5054], ["Si", 0.6667, 0.5, 0.5054], ["Si", 0.8333, 0.8333, 0.5054], ["Si", 0.6667, 1.0, 0.5054], ["Si", 0.8333, 0.3333, 0.5054], ["Si", 0.0, 0.6667, 0.5054], ["Si", 0.0, 0.1667, 0.5054], ["C", 0.1667, 0.6667, 0.4912], ["C", 0.3333, 0.0, 0.4912], ["C", 0.1667, 0.1667, 0.4912], ["C", 0.3333, 0.5, 0.4912], ["C", 0.5, 0.8333, 0.4912], ["C", 0.5, 0.3333, 0.4912], ["C", 0.6667, 0.6667, 0.4912], ["C", 0.8333, 0.0, 0.4912], ["C", 0.6667, 0.1667, 0.4912], ["C", 0.8333, 0.5, 0.4912], ["C", 0.0, 0.8333, 0.4912], ["C", 0.0, 0.3333, 0.4912], ["Si", 0.1667, 0.6667, 0.4485], ["Si", 0.3333, 0.0, 0.4485], ["Si", 0.1667, 0.1667, 0.4485], ["Si", 0.3333, 0.5, 0.4485], ["Si", 0.5, 0.8333, 0.4485], ["Si", 0.5, 0.3333, 0.4485], ["Si", 0.6667, 0.6667, 0.4485], ["Si", 0.8333, 0.0, 0.4485], ["Si", 0.6667, 0.1667, 0.4485], ["Si", 0.8333, 0.5, 0.4485], ["Si", 0.0, 0.8333, 0.4485], ["Si", 0.0, 0.3333, 0.4485], ["C", 1.0, 0.5, 0.4344], ["C", 0.1667, 0.8333, 0.4344], ["C", 0.0, 0.0, 0.4344], ["C", 0.1667, 0.3333, 0.4344], ["C", 0.3333, 0.6667, 0.4344], ["C", 0.3333, 0.1667, 0.4344], ["C", 0.5, 0.5, 0.4344], ["C", 0.6667, 0.8333, 0.4344], ["C", 0.5, 1.0, 0.4344], ["C", 0.6667, 0.3333, 0.4344], ["C", 0.8333, 0.6667, 0.4344], ["C", 0.8333, 0.1667, 0.4344], ["Si", 1.0, 0.5, 0.3916], ["Si", 0.1667, 0.8333, 0.3916], ["Si", 0.0, 0.0, 0.3916], ["Si", 0.1667, 0.3333, 0.3916], ["Si", 0.3333, 0.6667, 0.3916], ["Si", 0.3333, 0.1667, 0.3916], ["Si", 0.5, 0.5, 0.3916], ["Si", 0.6667, 0.8333, 0.3916], ["Si", 0.5, 1.0, 0.3916], ["Si", 0.6667, 0.3333, 0.3916], ["Si", 0.8333, 0.6667, 0.3916], ["Si", 0.8333, 0.1667, 0.3916], ["C", 0.1667, 0.6667, 0.3774], ["C", 0.3333, 0.0, 0.3774], ["C", 0.1667, 0.1667, 0.3774], ["C", 0.3333, 0.5, 0.3774], ["C", 0.5, 0.8333, 0.3774], ["C", 0.5, 0.3333, 0.3774], ["C", 0.6667, 0.6667, 0.3774], ["C", 0.8333, 0.0, 0.3774], ["C", 0.6667, 0.1667, 0.3774], ["C", 0.8333, 0.5, 0.3774], ["C", 0.0, 0.8333, 0.3774], ["C", 0.0, 0.3333, 0.3774], ["H", 0.1667, 0.6667, 0.3532], ["H", 0.3333, 0.0, 0.3532], ["H", 0.1667, 0.1667, 0.3532], ["H", 0.3333, 0.5, 0.3532], ["H", 0.5, 0.8333, 0.3532], ["H", 0.5, 0.3333, 0.3532], ["H", 0.6667, 0.6667, 0.3532], ["H", 0.8333, 0.0, 0.3532], ["H", 0.6667, 0.1667, 0.3532], ["H", 0.8333, 0.5, 0.3532], ["H", 0.0, 0.8333, 0.3532], ["H", 0.0, 0.3333, 0.3532], ["Si", 0.9941, 0.4954, 0.9986], ["Si", 0.1621, 0.8264, 0.9985], ["Si", 0.0032, 0.9979, 0.0007], ["Si", 0.1639, 0.3306, 0.9997], ["Si", 0.3295, 0.6619, 0.9994], ["Si", 0.3319, 0.1621, 0.0014], ["Si", 0.4959, 0.4952, 0.0007], ["Si", 0.6631, 0.8315, 0.9993], ["Si", 0.4883, 0.988, 0.0003], ["Si", 0.6622, 0.3325, 0.0001], ["Si", 0.8307, 0.6675, 0.0001], ["Si", 0.8342, 0.1636, 0.0003], ["C", 0.1629, 0.6616, 0.0132], ["C", 0.327, 0.9931, 0.0145], ["C", 0.1664, 0.1664, 0.0144], ["C", 0.3301, 0.497, 0.0139], ["C", 0.4957, 0.8277, 0.0143], ["C", 0.4976, 0.3304, 0.0149], ["C", 0.663, 0.6641, 0.0138], ["C", 0.8335, 0.9972, 0.0139], ["C", 0.6621, 0.1614, 0.0122], ["C", 0.8301, 0.4985, 0.0136], ["C", 0.9994, 0.8301, 0.0143], ["C", 0.9979, 0.3318, 0.0138], ["Si", 0.1659, 0.6658, 0.0563], ["Si", 0.3316, 0.998, 0.057], ["Si", 0.1665, 0.1669, 0.057], ["Si", 0.3326, 0.4996, 0.0567], ["Si", 0.499, 0.8319, 0.0568], ["Si", 0.4998, 0.3331, 0.0572], ["Si", 0.6661, 0.6663, 0.0566], ["Si", 0.8335, 0.9994, 0.0567], ["Si", 0.6656, 0.1655, 0.0563], ["Si", 0.8329, 0.4999, 0.0565], ["Si", 0.0003, 0.8327, 0.0568], ["Si", 1.0, 0.3334, 0.0566], ["C", 0.1667, 0.5, 0.071], ["C", 0.3333, 0.8333, 0.071], ["C", 0.1667, 1.0, 0.071], ["C", 0.3333, 0.3333, 0.071], ["C", 0.5, 0.6667, 0.071], ["C", 0.5, 0.1667, 0.071], ["C", 0.6667, 0.5, 0.071], ["C", 0.8333, 0.8333, 0.071], ["C", 0.6667, 1.0, 0.071], ["C", 0.8333, 0.3333, 0.071], ["C", 0.0, 0.6667, 0.071], ["C", 0.0, 0.1667, 0.071], ["Si", 0.1667, 0.5, 0.1138], ["Si", 0.3333, 0.8333, 0.1138], ["Si", 0.1667, 1.0, 0.1138], ["Si", 0.3333, 0.3333, 0.1138], ["Si", 0.5, 0.6667, 0.1138], ["Si", 0.5, 0.1667, 0.1138], ["Si", 0.6667, 0.5, 0.1138], ["Si", 0.8333, 0.8333, 0.1138], ["Si", 0.6667, 1.0, 0.1138], ["Si", 0.8333, 0.3333, 0.1138], ["Si", 0.0, 0.6667, 0.1138], ["Si", 0.0, 0.1667, 0.1138], ["C", 0.1667, 0.6667, 0.128], ["C", 0.3333, 0.0, 0.128], ["C", 0.1667, 0.1667, 0.128], ["C", 0.3333, 0.5, 0.128], ["C", 0.5, 0.8333, 0.128], ["C", 0.5, 0.3333, 0.128], ["C", 0.6667, 0.6667, 0.128], ["C", 0.8333, 0.0, 0.128], ["C", 0.6667, 0.1667, 0.128], ["C", 0.8333, 0.5, 0.128], ["C", 0.0, 0.8333, 0.128], ["C", 0.0, 0.3333, 0.128], ["Si", 0.1667, 0.6667, 0.1707], ["Si", 0.3333, 0.0, 0.1707], ["Si", 0.1667, 0.1667, 0.1707], ["Si", 0.3333, 0.5, 0.1707], ["Si", 0.5, 0.8333, 0.1707], ["Si", 0.5, 0.3333, 0.1707], ["Si", 0.6667, 0.6667, 0.1707], ["Si", 0.8333, 0.0, 0.1707], ["Si", 0.6667, 0.1667, 0.1707], ["Si", 0.8333, 0.5, 0.1707], ["Si", 0.0, 0.8333, 0.1707], ["Si", 0.0, 0.3333, 0.1707], ["C", 1.0, 0.5, 0.1848], ["C", 0.1667, 0.8333, 0.1848], ["C", 0.0, 0.0, 0.1848], ["C", 0.1667, 0.3333, 0.1848], ["C", 0.3333, 0.6667, 0.1848], ["C", 0.3333, 0.1667, 0.1848], ["C", 0.5, 0.5, 0.1848], ["C", 0.6667, 0.8333, 0.1848], ["C", 0.5, 1.0, 0.1848], ["C", 0.6667, 0.3333, 0.1848], ["C", 0.8333, 0.6667, 0.1848], ["C", 0.8333, 0.1667, 0.1848], ["Si", 1.0, 0.5, 0.2276], ["Si", 0.1667, 0.8333, 0.2276], ["Si", 0.0, 0.0, 0.2276], ["Si", 0.1667, 0.3333, 0.2276], ["Si", 0.3333, 0.6667, 0.2276], ["Si", 0.3333, 0.1667, 0.2276], ["Si", 0.5, 0.5, 0.2276], ["Si", 0.6667, 0.8333, 0.2276], ["Si", 0.5, 1.0, 0.2276], ["Si", 0.6667, 0.3333, 0.2276], ["Si", 0.8333, 0.6667, 0.2276], ["Si", 0.8333, 0.1667, 0.2276], ["C", 0.1667, 0.6667, 0.2418], ["C", 0.3333, 0.0, 0.2418], ["C", 0.1667, 0.1667, 0.2418], ["C", 0.3333, 0.5, 0.2418], ["C", 0.5, 0.8333, 0.2418], ["C", 0.5, 0.3333, 0.2418], ["C", 0.6667, 0.6667, 0.2418], ["C", 0.8333, 0.0, 0.2418], ["C", 0.6667, 0.1667, 0.2418], ["C", 0.8333, 0.5, 0.2418], ["C", 0.0, 0.8333, 0.2418], ["C", 0.0, 0.3333, 0.2418], ["H", 0.1667, 0.6667, 0.266], ["H", 0.3333, 0.0, 0.266], ["H", 0.1667, 0.1667, 0.266], ["H", 0.3333, 0.5, 0.266], ["H", 0.5, 0.8333, 0.266], ["H", 0.5, 0.3333, 0.266], ["H", 0.6667, 0.6667, 0.266], ["H", 0.8333, 0.0, 0.266], ["H", 0.6667, 0.1667, 0.266], ["H", 0.8333, 0.5, 0.266], ["H", 0.0, 0.8333, 0.266], ["H", 0.0, 0.3333, 0.266], ["O", 0.5235, 0.5486, 0.9087], ["O", 0.2706, 0.9827, 0.9068], ["Hf", 0.4297, 0.0926, 0.8753], ["Hf", 0.7253, 0.5585, 0.7511], ["O", 0.9834, 0.355, 0.8496], ["Hf", 0.5667, 0.4038, 0.9279], ["O", 0.3344, 0.1527, 0.9649], ["O", 0.9632, 0.8003, 0.9066], ["O", 0.118, 0.6195, 0.7187], ["O", 0.1983, 0.7154, 0.8335], ["O", 0.0999, 0.8041, 0.7756], ["O", 0.3192, 0.6906, 0.7682], ["O", 0.6309, 0.6561, 0.7799], ["O", 0.8614, 0.1732, 0.6585], ["Y", 0.8088, 0.3008, 0.6907], ["O", 0.9809, 0.4933, 0.9614], ["O", 0.6577, 0.8381, 0.6557], ["O", 0.9367, 0.2176, 0.7707], ["O", 0.6312, 0.8355, 0.7218], ["O", 0.8153, 0.0508, 0.827], ["Y", 0.1075, 0.4435, 0.7562], ["Hf", 0.1961, 0.0911, 0.9309], ["O", 0.774, 0.5281, 0.9101], ["Hf", 0.7812, 0.0147, 0.7478], ["Hf", 0.9914, 0.2521, 0.927], ["O", 0.6896, 0.235, 0.7987], ["O", 0.018, 0.0951, 0.9129], ["O", 0.3106, 0.4455, 0.7615], ["Hf", 0.8314, 0.6833, 0.8711], ["O", 0.6189, 0.8951, 0.7788], ["Hf", 0.9694, 0.6425, 0.9332], ["O", 0.5094, 0.9662, 0.9044], ["O", 0.3326, 0.6766, 0.6545], ["O", 0.3291, 0.2956, 0.9182], ["O", 0.673, 0.3282, 0.6566], ["Hf", 0.0412, 0.9395, 0.7513], ["Hf", 0.3488, 0.2931, 0.7454], ["O", 0.5322, 0.3335, 0.772], ["O", 0.5686, 0.7929, 0.8371], ["O", 0.709, 0.1483, 0.7309], ["Y", 0.544, 0.3999, 0.6842], ["O", 0.7242, 0.814, 0.8853], ["Hf", 0.5004, 0.6341, 0.8693], ["Hf", 0.4852, 0.6608, 0.7501], ["O", 0.0323, 0.3414, 0.7076], ["O", 0.8922, 0.7871, 0.8298], ["Hf", 0.7474, 0.8385, 0.8097], ["O", 0.9501, 0.0364, 0.7211], ["Hf", 0.5641, 0.1655, 0.7581], ["Y", 0.6029, 0.3812, 0.8196], ["O", 0.9294, 0.5796, 0.8541], ["O", 0.8082, 0.1738, 0.9039], ["Y", 0.3305, 0.0204, 0.6842], ["Hf", 0.3316, 0.8154, 0.9278], ["Hf", 0.334, 0.4995, 0.9317], ["O", 0.6648, 0.8396, 0.963], ["Y", 0.6933, 0.9996, 0.8697], ["O", 0.4934, 0.5157, 0.6545], ["Hf", 0.5073, 0.8159, 0.6845], ["O", 0.2075, 0.1206, 0.7659], ["O", 0.8387, 0.6828, 0.963], ["O", 0.4655, 0.965, 0.9634], ["O", 0.3066, 0.5369, 0.8517], ["O", 0.8428, 0.1689, 0.963], ["O", 0.8036, 0.5442, 0.791], ["O", 0.8846, 0.9378, 0.7762], ["O", 0.4972, 0.9837, 0.6575], ["O", 0.5386, 0.5121, 0.7278], ["O", 0.0102, 0.4804, 0.795], ["Hf", 0.0019, 0.6583, 0.8112], ["O", 0.7706, 0.4623, 0.715], ["O", 0.5157, 0.0151, 0.8462], ["O", 0.2466, 0.2481, 0.7054], ["O", 0.3697, 0.6203, 0.7081], ["O", 0.484, 0.4833, 0.9636], ["O", 0.0213, 0.9993, 0.9639], ["O", 0.1447, 0.4259, 0.9064], ["O", 0.1559, 0.8098, 0.9605], ["O", 0.4685, 0.2023, 0.7205], ["O", 0.8753, 0.739, 0.733], ["O", 0.4062, 0.8974, 0.7122], ["O", 0.4301, 0.2257, 0.8463], ["Hf", 0.1837, 0.5241, 0.6839], ["Y", 0.4178, 0.8458, 0.8116], ["O", 0.8214, 0.6554, 0.6567], ["O", 0.1599, 0.8311, 0.6574], ["O", 0.5622, 0.2415, 0.9045], ["O", 0.169, 0.3558, 0.656], ["Hf", 0.2549, 0.8115, 0.7443], ["Hf", 0.0537, 0.1713, 0.686], ["Hf", 0.882, 0.2586, 0.811], ["O", 0.4045, 0.982, 0.7724], ["O", 0.1542, 0.9021, 0.7176], ["O", 0.136, 0.6708, 0.906], ["O", 0.1617, 0.3342, 0.962], ["Hf", 0.1323, 0.5423, 0.866], ["O", 0.6517, 0.3328, 0.9626], ["O", 0.0244, 0.0195, 0.6566], ["O", 0.3655, 0.1973, 0.6554], ["Y", 0.9711, 0.6951, 0.6916], ["Y", 0.8289, 0.8675, 0.932], ["Y", 0.6431, 0.1394, 0.9375], ["O", 0.0061, 0.5088, 0.6588], ["O", 0.3262, 0.6558, 0.9615], ["O", 0.6282, 0.5583, 0.8514], ["O", 0.3911, 0.6838, 0.905]]}, "definitions": "The barrier for holes is the channel's valence edge less the insulator's, and that for electrons is the insulator's conduction edge less the channel's. By our own rule, the glass's valence edge passes over one filled level for every 20 anions, which in oxides usually puts it 0.2 to 0.7 eV under the highest, and with nitrogen can put it further. Its conduction edge passes over up to as many empty levels that are spread over fewer than ten atoms.", "run_times": ["r²SCAN and HSE06 on the channel's crystal (8 atoms): 8 s on 16 vCPUs (Intel Xeon).", "melt, quench and vibrations of the glass with PET-MAD, 6 runs (97 atoms): 1,533 to 2,542 s each on 4 vCPUs (AMD EPYC).", "r²SCAN relaxation of the glass in the DFT code, 6 runs (97 atoms): 140 to 791 s each on 16 vCPUs (AMD EPYC, Intel Xeon).", "levels of the glass in the DFT code, once with HSE06 and twice with dielectric-dependent PBE0, 6 runs (97 atoms): 467 to 721 s each on 16 vCPUs (AMD EPYC, Intel Xeon).", "melt and quench of the insulator on the channel with PET-MAD, 10 runs (274 atoms): 787 to 1,891 s each on 16 vCPUs (AMD EPYC, Intel Xeon).", "r²SCAN relaxation of the stack in the DFT code, 10 runs (370 atoms): 219 to 894 s each on 16 vCPUs (AMD EPYC, Intel Xeon)."]}